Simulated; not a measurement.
{"formula": "YIrGaAl4", "space_group": "P4/mmm", "property": "electric field gradients and quadrupole couplings", "method": {"name": "r²SCAN", "program": "dft", "known_error": "These runs use's own PAW data, which differ from the ground state's."}, "notes": ["The gradients are for atoms at rest. Vzz is the tensor's principal value of largest size. A coupling is the size of eQVzz/h, for the isotope's tabulated quadrupole moment Q (Stone, IAEA, INDC(NDS)-0833, 2021).", "Spin–orbit coupling is left out, which can move the gradients at and beside Ir. In our tests it moved some heavy elements' by next to nothing, and Bi's in Bi₂Se₃ by over half."], "caution": "Some of these results are doubtful; see the notes after them.", "structure": {"cell": {"a": 4.271, "c": 6.902}, "sites": [["Y", "1a", 0, 0, 0], ["Ir", "1b", 0, 0, 0.5], ["Ga", "1c", 0.5, 0.5, 0], ["Al", "4i", 0, 0.5, 0.3064]], "relaxed_in": "r²SCAN", "starting_structure": "a calculated one from the Open Quantum Materials Database"}, "values": {"sites": {"Y": {"Vzz_1e21_V_per_m2": -0.26, "asymmetry": 0.0}, "Ir": {"Vzz_1e21_V_per_m2": 7.25, "asymmetry": 0.0, "Vzz_axis": "along c", "isotope": "191Ir", "quadrupole_coupling_size_MHz": 143, "highest_NQR_line_MHz": 71.5}, "Ga": {"Vzz_1e21_V_per_m2": 3.95, "asymmetry": 0.0, "isotope": "69Ga", "quadrupole_coupling_size_MHz": 16.4, "highest_NQR_line_MHz": 8.18}, "Al": {"Vzz_1e21_V_per_m2": 5.05, "asymmetry": 0.63, "isotope": "27Al", "quadrupole_coupling_size_MHz": 17.9, "highest_NQR_line_MHz": 5.04}}}, "ground_state": {"method": "r²SCAN", "program": "dft", "energy_above_hull_meV_per_atom": 35, "magnetic_order": "none"}, "notes_on_the_results": {"notes": ["At Ir, a coarser mesh of k-points changes the gradient by 6%.", "By Löwdin's projections in the DFT code, Ir's d orbitals hold 8.21 electrons, and dxy + dx²−y² − (dxz + dyz)/2 − dz² is −0.01, with z along the axis of Vzz. These counts move charge from anions to cations, so they compare only between sites with like neighbours, and to about 0.03 electron. A positive imbalance makes Vzz more positive, but uneven p orbitals, which aren't counted, often outweigh it.", "The gradient at Ir is less sure than the known error says.", "At Y, Ga and Al, a coarser mesh of k-points may change the gradient by up to a quarter, or by 0.04 × 10²¹ V/m² where it is small."]}, "run_times": {"this_property": ["r²SCAN single point with electric field gradients (7 atoms, 3,150 k-points): 60 s on 4 vCPUs (Intel Xeon).", "r²SCAN single point with electric field gradients on a coarser k-mesh as a check (7 atoms, 1,452 k-points): 39 s on 4 vCPUs (Intel Xeon).", "r²SCAN single point (7 atoms, 640 k-points): 11 s on 4 vCPUs (AMD EPYC).", "Together these used 7.3 vCPU-minutes."]}}